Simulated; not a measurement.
{"formula": "Zr5Ge3", "space_group": "P6_3/mcm", "property": "relaxed structure and ground state", "method": {"name": "revPBE+D3", "program": "dft", "in_general": "The crystal is relaxed with density functional theory in a plane-wave PAW code, using revPBE+D3, with spin. That is revPBE, a GGA functional, with the D3(BJ) correction for dispersion forces. DFT starts from a learned potential's guess (PET-MAD or PET-OMat) where that lies near the starting structure, and from the starting structure too where the guess goes far. A few collinear magnetic orders are tried wherever a moment survives, and the relaxation keeps the starting symmetry unless such an order lowers it. All this is at 0 K, for perfectly ordered crystals, without zero-point energy, spin–orbit coupling or a Hubbard U."}, "structure": {"cell": {"a": 7.979, "c": 5.516}, "sites": [["Zr", "4d", "1/3", "2/3", 0], ["Zr", "6g", 0.2504, 0, 0.25], ["Ge", "6g", 0.6103, 0, 0.25]], "relaxed_in": "revPBE+D3", "starting_structure": "a calculated one from the Materials Project", "before_relaxation": {"space_group": "P6_3/mcm", "cell": {"a": 8.077, "c": 5.62}, "sites": [["Zr", "4d", "1/3", "2/3", 0], ["Zr", "6g", 0.2541, 0, 0.25], ["Ge", "6g", 0.6119, 0, 0.25]]}}, "values": {"volume_Å3_per_atom": 19.01, "density_g_per_cm3": 7.36, "formation_energy_eV_per_atom": -0.918, "band_gap_eV": 0.0, "magnetic_order": "none"}, "notes_on_the_results": {"notes": ["Relaxed Zr₅Ge₃: space group P6_3/mcm, 16 atoms in the primitive cell, 19.01 Å³ per atom, 7.36 g/cm³", "Neighbours: Zr1 has 8 Zr (2 at 2.76 and 6 at 3.34 Å) and 6 Ge at 2.82 Å. Zr2 has 5 Ge (2 at 2.73, 1 at 2.87 and 2 at 2.97 Å) and 10 Zr (4 at 3.34, 4 at 3.41 and 2 at 3.46 Å). Ge has 9 Zr at 2.73 to 2.97 Å. The shortest Ge–Ge distance is 3.27 Å.", "Formation energy: −0.918 eV per atom, from hcp Zr (space group P6_3/mmc) and Ge (space group Fd-3m).", "Magnetism: no moments. No lower state came from starting with parallel spins.", "Band gap (revPBE+D3): none, so it is a metal. The density of states at the Fermi level, averaged over about 0.1 eV, is 0.42 per eV per atom."]}, "run_times": {"this_calculation": ["revPBE+D3 single point, 5 runs (16 atoms): from 7 s (175 k-points, light settings) to 14 s (441 k-points) on 4 vCPUs (AMD EPYC), summing to 53 s.", "revPBE+D3 relaxation (16 atoms, 175 k-points, 5 steps): 9 s on 16 vCPUs (AMD EPYC).", "revPBE+D3 single point with band energies (16 atoms, 175 k-points, bands at 96 k-points): 10 s on 16 vCPUs (AMD EPYC).", "s-dftd3, D3 dispersion energies at several volumes (16 atoms): 1 s on 4 vCPUs (AMD EPYC).", "Together these used 8.7 vCPU-minutes."]}}